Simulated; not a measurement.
{"formula": "K5InMo4O16", "space_group": "C2/c", "property": "relaxed structure and formation energy", "method": {"name": "r²SCAN", "program": "dft", "known_error": "On oxides and halides in our tests, it missed measured formation enthalpies by 0.07 eV per atom and volumes by 1% on average. Its competing phases and elements may have used any of our builds. Put on one zero, their energies agreed within 0.13 meV per atom in nine of ten, but about one magnetic run in fifty ended in another state."}, "notes": ["The hull is built from a list of measured and predicted phases of these elements, in the same method. Most of those were relaxed by a learned potential and then loosely by DFT, which in a few left the potential's cell as it was.", "In our tests the cohesive energies of 22 transition metals missed by 0.4 eV per atom on average, and a compound carries its elements' errors in proportion.", "A label such as K1 counts that element's sites, in the structure's order.", "The formation energy is relative to bcc K, tetragonal In, bcc Mo and O₂ molecules.", "In a wide-gap oxide of Ti, V, Nb, Ta, Mo or W, the gap in r²SCAN is typically 0 to 15% below the measured edge of absorption, by our tests."], "values": {"formation_energy_eV_per_atom": -2.232, "energy_above_hull_meV_per_atom": 0, "cohesive_energy_eV_per_atom": 5.1, "band_gap_eV": 3.99, "gap_is_direct": true, "least_direct_gap_eV": 3.99, "density_g_per_cm3": 3.72, "volume_Å3_per_atom": 16.31, "magnetic_order": "none", "dimensions_of_bonding": 3, "is_polar": false, "nearest_neighbours_Å": {"Mo–O": 1.72, "In–O": 2.14, "K–O": 2.57}, "neighbours": {"K1": "10 O at 2.89 to 3.29 Å [2 more O at 3.61 Å]", "K2": "8 O at 2.57 to 3.18 Å [1 more O at 3.54 Å]", "K3": "8 O at 2.67 to 3.14 Å", "In": "6 O (2 at 2.14, 2 at 2.17 and 2 at 2.20 Å) [InO₆ octahedron, angles 82 to 100°]", "Mo1 and Mo2": "4 O at 1.72 to 1.83 Å [MoO₄ tetrahedron, angles 106 to 113°]", "O1": "1 Mo at 1.74 Å and 2 K at 2.67 and 2.97 Å", "O2": "1 Mo at 1.72 Å and 2 K at 2.57 and 2.89 Å", "O3, O4 and O5": "1 Mo at 1.80 to 1.83 Å, 1 In at 2.14 to 2.20 Å (Mo–O–In 132 to 138°) and 2 K at 2.88 to 3.18 Å", "O6 and O7": "1 Mo at 1.75 to 1.77 Å and 4 K at 2.66 to 3.14 Å", "O8": "1 Mo at 1.75 Å and 3 K (1 at 2.72, 1 at 2.80 and 1 at 3.29 Å)"}, "shortest_distances_of_other_pairs_Å": {"K–K": 3.47, "K–Mo": 3.53, "In–Mo": 3.66, "K–In": 3.77}, "lowest_mixture_of_other_formulas": [{"formula": "K2Mo2O7", "space_group": "P-1", "share_of_atoms": 0.635, "formation_energy_eV_per_atom": -2.25, "structure_is_from": "the Materials Project"}, {"formula": "K2MoO4", "space_group": "C2/m", "share_of_atoms": 0.269, "formation_energy_eV_per_atom": -2.282, "structure_is_from": "the Materials Project"}, {"formula": "In2O3", "space_group": "Ia-3", "share_of_atoms": 0.096, "formation_energy_eV_per_atom": -1.851, "structure_is_from": "the Materials Project"}], "energy_above_that_mixture_meV_per_atom": -12}, "measured": ["Measured at an unlisted temperature, in space group Cc: a = 14.625 Å, b = 12.092 Å, c = 10.460 Å and β = 114.02° (Zhurnal Neorganicheskoi Khimii 26, 2734, 1981; COD 1530223). The relaxed volume is 0.4% larger. The relaxed crystal is more symmetric than the measured one: its cell's shape differs by strains of up to 0.3%, and its atoms are displaced by up to 0.19 Å.", "Measured on K5InMo4O16 (Cc): volume 16.25 Å³/atom (diffraction)."], "structure": {"cell": {"a": 14.614, "b": 12.091, "c": 10.491, "beta": 113.82}, "sites": [["K", "4e", 0, 0.1082, 0.25], ["K", "8f", 0.2067, 0.3706, 0.5704], ["K", "8f", 0.2191, 0.099, 0.0646], ["In", "4e", 0, 0.6143, 0.25], ["Mo", "8f", 0.088, 0.3666, 0.1342], ["Mo", "8f", 0.1034, 0.1344, 0.659], ["O", "8f", 0.0213, 0.0943, 0.9198], ["O", "8f", 0.0294, 0.3147, 0.4], ["O", "8f", 0.0948, 0.3997, 0.9703], ["O", "8f", 0.1062, 0.4919, 0.2347], ["O", "8f", 0.1074, 0.272, 0.7341], ["O", "8f", 0.1548, 0.1327, 0.534], ["O", "8f", 0.1701, 0.0345, 0.7856], ["O", "8f", 0.1747, 0.2633, 0.2196]], "relaxed_in": "r²SCAN", "before_relaxation": {"source": "a measured one from the Crystallography Open Database", "space_group": "Cc", "cell": {"a": 14.625, "b": 12.092, "c": 10.46, "beta": 114.02}, "sites": [["K", "4a", 0, 0.1018, 0], ["K", "4a", 0.0108, 0.3551, 0.4969], ["K", "4a", 0.219, 0.1104, 0.8217], ["K", "4a", 0.4246, 0.3696, 0.1345], ["K", "4a", 0.4377, 0.1043, 0.6293], ["In", "4a", 0.22, 0.384, 0.3212], ["Mo", "4a", 0.1174, 0.1338, 0.4126], ["Mo", "4a", 0.1319, 0.368, 0.936], ["Mo", "4a", 0.3077, 0.3679, 0.7054], ["Mo", "4a", 0.323, 0.1347, 0.2286], ["O", "4a", 0.0457, 0.2598, 0.8456], ["O", "4a", 0.0546, 0.0335, 0.2837], ["O", "4a", 0.0664, 0.1323, 0.534], ["O", "4a", 0.1137, 0.2748, 0.3349], ["O", "4a", 0.1137, 0.4963, 0.8338], ["O", "4a", 0.1284, 0.3939, 0.0984], ["O", "4a", 0.1918, 0.3195, 0.669], ["O", "4a", 0.1985, 0.0928, 0.1457], ["O", "4a", 0.242, 0.099, 0.4913], ["O", "4a", 0.2498, 0.3152, 0.9681], ["O", "4a", 0.3189, 0.4041, 0.5392], ["O", "4a", 0.325, 0.4905, 0.8012], ["O", "4a", 0.327, 0.267, 0.3052], ["O", "4a", 0.3753, 0.1349, 0.1023], ["O", "4a", 0.3923, 0.2698, 0.7893], ["O", "4a", 0.3932, 0.0353, 0.3512]]}}, "notes_on_the_results": {"notes": ["DFT reaches this structure both by itself and after a learned potential has taken the relaxation's first steps. No distortion of lower symmetry was looked for, except any that an order of spins or orbitals brings, so the crystal may be unstable against one.", "The crystal's relaxation began in space group Cc with 52 atoms in the primitive cell, and ended within 0.03 Å of the higher symmetry of space group C2/c.", "Through its 6 O, In shares corners with 6 Mo. Through its 4 O, Mo1 shares corners with 2 In. Through its 4 O, Mo2 shares a corner with 1 In. That count leaves out K.", "No other structure of this formula was found to lie lower.", "The relaxed crystal is itself among the listed phases, one from the Materials Project, and the Materials Project or the COD lists a sample in its space group.", "No moments survive from a start with parallel spins.", "The band gap is direct, at the zone-boundary point k = (1, 0, 0). Here k is in the reciprocal axes of the conventional cell."]}, "run_times": {"relaxation_and_ground_state": ["The learned potential PET-MAD, first guess at the structure, which DFT may not use (52 atoms): 15 s on 4 vCPUs (Intel Xeon).", "r²SCAN single point, 2 runs (52 atoms, 12 k-points, spin-polarised): 23 to 24 s each on 16 vCPUs (AMD EPYC).", "r²SCAN relaxation, 3 runs (52 atoms): from 22 s (9 k-points, 5 steps) to 44 s (48 k-points, 2 steps) on 16 vCPUs (AMD EPYC), summing to 92 s.", "r²SCAN single point with band energies, 2 runs (52 atoms, 12 k-points): 42 s (bands at 26 k-points) and 60 s (bands at 47 k-points) on 16 vCPUs (AMD EPYC).", "Together these used 65 vCPU-minutes."]}}